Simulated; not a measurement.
{"formula": "Al2SiO5", "space_group": "Pnma", "property": "dielectric response", "method": {"name": "r²SCAN perturbation theory, at 0 K", "program": "dft", "known_error": "In our tests against measurements, in r²SCAN, electronic permittivities of main-group and closed-shell compounds were typically 4% too high (65 crystals), and static ones under 20 were 4% off (85, mostly measured at room temperature)."}, "notes": ["The indices and the reflectance, at normal incidence, hold well below the gap and above the vibrations, and the polarisability is by Clausius and Mossotti's relation. A single permittivity is a mean over directions, and the single index and the reflectance follow from the mean electronic permittivity. The principal indices are listed lowest first, and the birefringence is their spread.", "Tensors have x along a and y in the plane of a and b, and a Born tensor is that of the atom at its site's listed position, with a row for each direction of the field. An element's sites are numbered in the structure's order.", "The listed frequencies are harmonic, at Γ and transverse, with each degenerate set given once. Stability away from Γ wasn't calculated.", "The remaining notes are on the crystal's structure and ground state.", "The gap in r²SCAN is typically 20 to 30% too narrow, by our tests."], "values": {"static_permittivity": 6.98, "electronic_permittivity": 2.74, "ionic_permittivity": 4.24, "refractive_index": 1.66, "principal_refractive_indices": [1.65, 1.651, 1.668], "birefringence": 0.018, "reflectance_below_the_gap": 0.061, "electronic_polarisability_Å3_per_formula_unit": 7.28, "static_permittivity_tensor": [[6.95, 0, 0], [0, 7.46, 0], [0, 0, 6.54]], "electronic_permittivity_tensor": [[2.73, 0, 0], [0, 2.78, 0], [0, 0, 2.72]], "born_charges_e": [{"site": "Al1", "mean": 3.06, "tensor": [[3.14, -0.03, -0.19], [0.11, 3.15, -0.08], [0.05, -0.12, 2.89]]}, {"site": "Al2", "mean": 2.82, "tensor": [[2.65, 0, -0.06], [0, 2.95, 0], [0.01, 0, 2.87]]}, {"site": "Si", "mean": 3.2, "tensor": [[3.14, 0, 0], [0, 3.19, 0], [-0.03, 0, 3.28]]}, {"site": "O1", "mean": -1.76, "tensor": [[-2.02, 0, 0.76], [0, -1.34, 0], [0.73, 0, -1.91]]}, {"site": "O2", "mean": -1.87, "tensor": [[-1.53, 0, -0.23], [0, -1.95, 0], [-0.33, 0, -2.13]]}, {"site": "O3", "mean": -1.87, "tensor": [[-1.5, 0, 0.34], [0, -1.77, 0], [0.44, 0, -2.34]]}, {"site": "O4", "mean": -1.8, "tensor": [[-1.94, -0.16, 0.35], [-0.18, -2.12, 0.06], [0.31, 0.1, -1.33]]}], "infrared_active_frequencies_cm-1": [115, 150, 190, 195, 260, 276, 297, 301, 321, 327, 337, 340, 347, 374, 397, 424, 437, 438, 486, 505, 523, 547, 561, 604, 608, 615, 629, 633, 689, 714, 731, 815, 820, 885, 900, 901, 954, 956, 1171, 1179], "permittivity_that_each_adds": [0.05, 0.0, 0.03, 0.48, 0.18, 0.0, 0.01, 0.0, 0.05, 0.18, 0.0, 0.01, 0.02, 0.05, 0.0, 0.56, 0.5, 0.39, 0.18, 0.11, 0.01, 0.01, 0.5, 0.0, 0.03, 0.05, 0.0, 0.0, 0.11, 0.0, 0.08, 0.23, 0.03, 0.06, 0.17, 0.02, 0.02, 0.03, 0.07, 0.04], "other_optical_frequencies_cm-1": [144, 145, 163, 187, 210, 217, 236, 242, 247, 259, 260, 267, 306, 310, 312, 315, 320, 351, 363, 375, 387, 391, 408, 422, 431, 438, 453, 455, 477, 481, 530, 556, 596, 600, 634, 640, 647, 685, 692, 706, 714, 772, 788, 793, 873, 898, 899, 906, 907, 962, 1038, 1133, 1138], "highest_polar_longitudinal_frequency_cm-1": 1233}, "measured": ["Measured: refractive index 1.65 (sillimanite, average index).", "Measured: refractive index 1.66 (sillimanite, at 589 nm, single average value).", "Measured: size of the birefringence 0.021 (sillimanite, single crystal, at 589 nm, maximum birefringence).", "Measured: size of the birefringence 0.02 (sillimanite, at 589 nm, gamma minus alpha).", "Measured: size of the birefringence 0.021 (sillimanite, single crystal, at 589 nm).", "Measured: static permittivity 9.3 (sillimanite).", "Measured: static permittivity 4.8 (sillimanite, radio frequency)."], "structure": {"cell": {"a": 7.68, "b": 5.766, "c": 7.5}, "sites": [["Al", "4a", 0, 0, 0], ["Al", "4c", 0.1548, 0.25, 0.3574], ["Si", "4c", 0.3403, 0.25, 0.8464], ["O", "4c", 0.0018, 0.25, 0.5231], ["O", "4c", 0.0665, 0.25, 0.143], ["O", "4c", 0.4091, 0.25, 0.6399], ["O", "8d", 0.2227, 0.0142, 0.8743]], "relaxed_in": "r²SCAN", "starting_structure": "a measured one from the Crystallography Open Database"}, "ground_state": {"method": "r²SCAN", "program": "dft", "energy_above_hull_meV_per_atom": 0, "magnetic_order": "none"}, "notes_on_the_results": {"notes": ["Of the 4.24 that the ions add to the mean permittivity, 0.56 comes from the vibration at 424 cm⁻¹ (kinetic energy 71% O and 24% Al), 0.50 from that at 561 cm⁻¹ (61% O and 33% Al) and 0.50 from that at 437 cm⁻¹ (62% O, 26% Al and 12% Si). The lowest vibration that adds 0.1 or more is at 195 cm⁻¹ (91% O), and adds 0.48. The polar vibrations' mean frequency, weighted by what each adds and taken over inverse squares, is 372 cm⁻¹. That leaves out those under 195 cm⁻¹, which together add only 0.08.", "The lowest optical vibration's kinetic energy is 65% O, 20% Al and 15% Si, and the highest one's 76% O and 19% Si.", "The structure's symmetry forbids piezoelectricity."]}, "run_times": {"this_property": ["r²SCAN DFPT Γ-point phonons, permittivity and Born charges with their ground state (32 atoms, 36 k-points): 5.9 min on 16 vCPUs (AMD EPYC)."]}}